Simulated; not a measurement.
{"formula": "Pd3Cu2Au2", "space_group": "C2/m", "property": "plasma frequency and Fermi velocity", "method": {"name": "r²SCAN", "program": "The DFT code and BoltzTraP2 26.3.1", "known_error": "In our tests on 28 metals, its plasma frequencies missed the measured ones by 13% in the median and were mostly too high, most of all in the magnets Fe and FeSn, at 1.7 and 2.6 times the measured."}, "notes": ["BoltzTraP2 interpolated the bands from 4337 irreducible k-points. The sums over the Fermi surface are at 300 K, without spin–orbit coupling. The plasma frequency is Drude's, unscreened. All electrons are taken to have one mean free path λ, which isn't calculated. Correlations that make electrons heavier are left out."], "structure": {"cell": {"a": 8.806, "b": 3.957, "c": 5.942, "beta": 95.39}, "sites": [["Pd", "2a", 0, 0, 0], ["Pd", "4i", 0.2895, 0, 0.8418], ["Cu", "4i", 0.1375, 0, 0.4261], ["Au", "4i", 0.4181, 0, 0.2937]], "relaxed_in": "r²SCAN", "starting_structure": "a calculated one from the Alexandria database"}, "values": {"plasma_frequency_eV": 5.29, "rms_fermi_velocity_1e5_m_per_s": 6.89, "resistivity_times_mean_free_path_1e-16_ohm_m2": 13.2, "lowest_plasma_frequency_eV": 4.96, "highest_plasma_frequency_eV": 5.83, "resistivity_times_mean_free_path_along_best_axis_1e-16_ohm_m2": 12.0, "resistivity_times_mean_free_path_along_worst_axis_1e-16_ohm_m2": 14.7}, "ground_state": {"method": "r²SCAN", "program": "dft", "energy_above_hull_meV_per_atom": 20, "magnetic_order": "none"}, "notes_on_the_results": {"notes": ["The plasma frequency is 5.83 eV at 10° from the normal to the ab plane, 5.04 at 10° from a and 4.96 along b, with a root mean square of 5.29. On their own k-mesh, these sums have 0.33 states per eV and atom at the Fermi level.", "The resistivity times λ is 12.0 × 10⁻¹⁶ Ω m² at 27° from [101], 13.0 at 5° from [10−1] and 14.7 along b, with a harmonic mean of 13.2."]}, "run_times": {"this_property": ["r²SCAN single point with band energies, 11 runs (7 atoms, 480 k-points): from 12 s (bands at 216 k-points) to 21 s (bands at 1,084 k-points) on 16 vCPUs (AMD EPYC), summing to 3.0 min.", "BoltzTraP2, band interpolation and Boltzmann transport, 3 runs (7 atoms, 6 bands): from 9 s (216 irreducible k-points) to 15 s (1,513 irreducible k-points) on 4 vCPUs (AMD EPYC), summing to 33 s.", "BoltzTraP2, band interpolation and Boltzmann transport (7 atoms, 6 bands, 4,337 irreducible k-points): 85 s on 32 vCPUs (AMD EPYC).", "Together these used 95 vCPU-minutes."]}}